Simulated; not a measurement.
{"formula": "PdPtAuZn", "space_group": "F-43m", "property": "orbital make-up of the electronic states", "method": {"name": "r²SCAN, with Löwdin's projections of the states", "program": "our DFT code", "known_error": "In our tests on 61 crystals, our DFT code and VASP agreed within 0.05 eV on a centre and 1 point on a share nine times in ten, but another choice of orbitals often changes a share by 10 to 60% of itself, and typically moves a centre by 0.1 eV, or by 0.3 for an early metal's d and 0.7 for a metal's p."}, "notes": ["Our DFT code projects the states on free atoms' orbitals, made orthogonal by Löwdin's method, and our own script averages over energy, so counts and shares are approximate.", "A shell's centre is the mean energy of the middle 80% of its filled states, over all its element's atoms, and its marks are the means around their 10% and 90% points. Its count includes its share of the bonds, so a formally empty shell has one too.", "In our tests against measurement (in arXiv:1505.05245 and arXiv:2007.11150), r²SCAN put the d states of Zn and Cd 1.6 to 3.2 eV too high.", "Energies are from the Fermi level, and states are counted down to −12 eV, or −17 for Zn 3d. A shell may have gaps between its marks, so its centre is a mean and needn't be a level. Weight in a distant band can pull a mark far out, and the centre too.", "Densities of states are of both spins, and are converged to about 5%, except beside narrow peaks and in dips. Those at the Fermi level are averaged over about 0.1 eV, so beside a steep edge they take in its tail.", "These states are calculated without spin–orbit coupling, which would split Au 5d and Pt 5d."], "caution": "Some of these results are doubtful; see the notes after them.", "structure": {"cell": {"a": 6.264}, "sites": [["Pd", "4a", 0, 0, 0], ["Pt", "4b", 0.5, 0.5, 0.5], ["Au", "4c", 0.25, 0.25, 0.25], ["Zn", "4d", 0.75, 0.75, 0.75]], "relaxed_in": "r²SCAN", "starting_structure": "a calculated one from the Alexandria database"}, "values": {"filled_shells": {"Pd 4d": {"electrons_per_atom": 9.5, "centre_eV": -2.69, "lower_mark_eV": -5.4, "upper_mark_eV": -1.1}, "Pt 5d": {"electrons_per_atom": 9.3, "centre_eV": -2.86, "lower_mark_eV": -5.7, "upper_mark_eV": -1.0}, "Au 5d": {"electrons_per_atom": 9.7, "centre_eV": -4.44, "lower_mark_eV": -6.0, "upper_mark_eV": -1.6}, "Zn 3d": {"electrons_per_atom": 10.0, "centre_eV": -7.22, "lower_mark_eV": -7.4, "upper_mark_eV": -6.4}}, "states_at_the_fermi_level_per_eV_per_atom": 0.28, "mean_states_per_eV_per_atom_in_ranges_from_the_fermi_level": {"−1.5 to 0 eV": 0.86, "−0.3 to 0 eV": 0.21, "0 to 0.3 eV": 0.31, "0 to 1.5 eV": 0.3}, "shares_at_the_fermi_level_percent": {"Pd 4d": 22, "Pt 5d": 21, "Au 5d": 9, "Zn 3d": 1, "the rest": 48}, "states_at_the_fermi_level_per_eV_per_atom_of_its_element": {"Pd 4d": 0.24, "Pt 5d": 0.23, "Au 5d": 0.097, "Zn 3d": 0.006}}, "ground_state": {"method": "r²SCAN", "program": "our DFT code", "energy_above_hull_meV_per_atom": 88, "magnetic_order": "none"}, "notes_on_the_results": {"notes": ["Within 1.5 eV of the Fermi level the density of states, per eV and atom and averaged over about 0.1 eV, is highest (2.01) at −0.95 eV. It stays above half of that from −1.38 to −0.83 eV. Within 1.5 eV of the Fermi level it is lowest (0.20) at −0.20 eV.", "The rest of the states lies in shells that aren't named, such as most elements' outer s, or in no orbital, as between the atoms. At the Fermi level it is so large that the named shells are a poor description. Most metals' empty p shells aren't projected on, so their neighbours' counts and shares take in part of that weight."]}, "run_times": {"this_property": ["Our DFT code, r²SCAN single point with density of states (4 atoms, 10×10×10 k-mesh, 18×18×18 k-mesh for the density of states): 12 s on 4 vCPUs (AMD EPYC)."]}}